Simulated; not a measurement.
{"formula": "Sr3Pd2Ag4", "space_group": "C2/m", "property": "electric field gradients and quadrupole couplings", "method": {"name": "r²SCAN", "program": "our DFT code", "known_error": "In our tests on 74 crystals, 83 quadrupole couplings of various elements lay typically 10% from the measured ones, and within 25% four times in five, though small ones can be far off."}, "notes": ["The gradients are for atoms at rest. Vzz is the tensor's principal value of largest size. A coupling is the size of eQVzz/h, for the isotope's tabulated quadrupole moment Q (Stone, IAEA, INDC(NDS)-0833, 2021). A site's number counts its element's sites in the structure's order.", "The gradient at Pd is what is left of large parts that cancel. In our repeats of gradients over 0.3 × 10²¹ V/m² that passed our other checks, our DFT code's and VASP's sizes differed by over a quarter at 3 of 36 sites of Pd and 12 of 55 of Pt."], "caution": "Some of these results are doubtful; see the notes after them.", "values": {"sites": {"Sr1": {"Vzz_1e21_V_per_m2": -1.99, "asymmetry": 0.9, "isotope": "87Sr", "quadrupole_coupling_size_MHz": 14.7, "highest_NQR_line_MHz": 2.27}, "Sr2": {"Vzz_1e21_V_per_m2": -1.78, "asymmetry": 0.03, "isotope": "87Sr", "quadrupole_coupling_size_MHz": 13.1, "highest_NQR_line_MHz": 2.19}, "Pd": {"Vzz_1e21_V_per_m2": 5.51, "asymmetry": 0.07, "Vzz_axis": "at 84° to its shortest bond (to Ag)", "isotope": "105Pd", "quadrupole_coupling_size_MHz": 87.9, "highest_NQR_line_MHz": 26.3}, "Ag1": {"Vzz_1e21_V_per_m2": 9.53, "asymmetry": 0.26}, "Ag2": {"Vzz_1e21_V_per_m2": 8.24, "asymmetry": 0.38}}}, "structure": {"cell": {"a": 11.462, "b": 4.655, "c": 9.029, "beta": 108.9}, "sites": [["Sr", "2a", 0, 0, 0], ["Sr", "4i", 0.3256, 0, 0.3449], ["Pd", "4i", 0.3966, 0, 0.7275], ["Ag", "4i", 0.0446, 0, 0.3782], ["Ag", "4i", 0.2785, 0, 0.9405]], "relaxed_in": "r²SCAN", "starting_structure": "a calculated one from the Alexandria database"}, "ground_state": {"method": "r²SCAN", "program": "our DFT code", "energy_above_hull_meV_per_atom": 41, "magnetic_order": "none"}, "notes_on_the_results": {"notes": ["By Löwdin's projections, Pd's d orbitals hold 9.54 electrons, and dxy + dx²−y² − (dxz + dyz)/2 − dz² is −0.04, with z along the axis of Vzz. These counts move charge from anions to cations, so they compare only between sites with like neighbours, and to about 0.03 electron. A positive imbalance makes Vzz more positive, but uneven p orbitals, which aren't counted, often outweigh it.", "At Sr1, Sr2, Ag1 and Ag2, a coarser mesh of k-points may change the gradient by up to a quarter, or by 0.04 × 10²¹ V/m² where it is small.", "Where the asymmetry is near 1, Vzz's sign and axis say little."]}, "run_times": {"this_property": ["Our DFT code, r²SCAN single point with electric field gradients, 2 runs (9 atoms): 19 s (810 k-points) and 42 s (1,728 k-points) on 16 vCPUs (AMD EPYC).", "Our DFT code, r²SCAN single point (9 atoms, 480 k-points): 16 s on 16 vCPUs (AMD EPYC).", "Together these used 21 vCPU-minutes."]}}